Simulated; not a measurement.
{"formula": "C9H15NO7", "space_group": "Cc", "property": "Bader charges", "method": {"name": "r²SCAN+rVV10, with Bader's analysis of the density", "program": "our DFT code", "known_error": "In our tests on over 100 crystals, our DFT code's and VASP's mean charges of an element differed by 0.01 e in the median, and by about 0.3 e at most, in perchlorates, where our DFT code's match a calculation with all the electrons."}, "notes": ["Sites are numbered by element in the order of the structure's list, and are given only where an element's atoms differ by 0.05 e or more.", "A Bader charge is not an oxidation state: in a salt it's usually smaller, and in an alloy it also counts how the atoms share the space.", "Our own script averages the atoms' charges, and gives any maximum of the density on a bond between two like atoms of a non-metal or metalloid to those atoms.", "The remaining notes are on the crystal's structure and ground state.", "The gap in r²SCAN+rVV10 is typically 20 to 30% too narrow, by our tests."], "structure": {"cell": {"a": 4.939, "b": 18.058, "c": 11.723, "beta": 93.11}, "sites": [["C", "4a", 0, 0.0685, 0], ["C", "4a", 0.0083, 0.1987, 0.6079], ["C", "4a", 0.0767, 0.1236, 0.0924], ["C", "4a", 0.2289, 0.0835, 0.1918], ["C", "4a", 0.2505, 0.1861, 0.0505], ["C", "4a", 0.2977, 0.1363, 0.2906], ["C", "4a", 0.3131, 0.2426, 0.1449], ["C", "4a", 0.4469, 0.2064, 0.2528], ["C", "4a", 0.4818, 0.0996, 0.3822], ["H", "4a", 0.0761, 0.4707, 0.2646], ["H", "4a", 0.1089, 0.0374, 0.2222], ["H", "4a", 0.1105, 0.1532, 0.3296], ["H", "4a", 0.1557, 0.3087, 0.7358], ["H", "4a", 0.1267, 0.27, 0.1688], ["H", "4a", 0.1512, 0.2135, 0.9765], ["H", "4a", 0.2343, 0.4, 0.1966], ["H", "4a", 0.2528, 0.4898, 0.9594], ["H", "4a", 0.3061, 0.1774, 0.5087], ["H", "4a", 0.3576, 0.1122, 0.8611], ["H", "4a", 0.4169, 0.0616, 0.1596], ["H", "4a", 0.3856, 0.3546, 0.6218], ["H", "4a", 0.4412, 0.1632, 0.0232], ["H", "4a", 0.3919, 0.088, 0.6745], ["H", "4a", 0.4569, 0.2469, 0.322], ["O", "4a", 0.0194, 0.3675, 0.3238], ["O", "4a", 0.0244, 0.1366, 0.6524], ["O", "4a", 0.1069, 0.0646, 0.9078], ["O", "4a", 0.1342, 0.4525, 0.8532], ["O", "4a", 0.1691, 0.2208, 0.5308], ["O", "4a", 0.3076, 0.4768, 0.5283], ["O", "4a", 0.4896, 0.1241, 0.4833], ["N", "4a", 0.0549, 0.417, 0.2328]], "relaxed_in": "r²SCAN+rVV10", "starting_structure": "a measured one from the Crystallography Open Database"}, "values": {"mean_charges_e": {"C": 0.58, "H": 0.25, "O": -1.19, "N": -0.65}, "charges_of_unlike_sites_e": {"C1": 1.67, "C2": 1.67, "C3": 0.04, "C4": 0.01, "C5": 0.02, "C6": 0.03, "C7": 0.04, "C8": 0.01, "C9": 1.7, "H1": 0.52, "H2": 0.04, "H3": 0.03, "H4": 0.0, "H5": 0.04, "H6": 0.02, "H7": 0.54, "H8": 0.66, "H9": 0.66, "H10": 0.65, "H11": 0.02, "H12": 0.03, "H13": 0.03, "H14": 0.49, "H15": 0.04, "O1": -0.76, "O2": -1.26, "O3": -1.26, "O4": -1.27, "O5": -1.25, "O6": -1.24, "O7": -1.27}, "mean_basin_volumes_Å3": {"C": 6.6, "H": 4.5, "O": 16.9, "N": 11.9}}, "ground_state": {"method": "r²SCAN+rVV10", "program": "our DFT code", "energy_above_hull_meV_per_atom": 170, "magnetic_order": "none"}, "run_times": {"this_property": ["Our DFT code, r²SCAN+rVV10 single point with Bader charges (64 atoms, 80 k-points): 56 s on 16 vCPUs (Intel Xeon)."]}}